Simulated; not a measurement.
{"formula": "MgFe2Cr3O8", "space_group": "Cm", "property": "magnetic ground state among collinear orders", "method": {"name": "r²SCAN+U (U = 2.5 eV on Fe and 1 eV on Cr)", "program": "dft", "known_error": "On oxides and halides with a U in our tests, it told rightly whether a magnet has a net moment or is an antiferromagnet in 158 of 184, missed measured ordered moments by 0.3 μB on average, and gave an order to 10 of 11 that really have none. Its competing phases and elements may have used one too. Put on one zero, their energies agreed within 0.13 meV per atom in nine of ten, but about one magnetic run in fifty ended in another state."}, "notes": ["The moments are spins alone, and a site's is that within a sphere whose radius is about 0.4 of its atom's shortest bond.", "A label such as Fe1 counts that element's sites, in the structure's order.", "In our tests on oxides, the gap in r²SCAN with a U missed measured ones by 0.5 eV on average, and was about as often too wide as too narrow.", "With a U, an order of the d orbitals can distort a crystal far more than it really does."], "caution": "Some of these results are doubtful; see the notes after them.", "structure": {"cell": {"a": 10.271, "b": 5.931, "c": 5.913, "beta": 124.68}, "sites": [["Mg", "2a", 0, 0, 0], ["Fe", "2a", 0.2482, 0, 0.7503], ["Fe", "2a", 0.6233, 0, 0.8718], ["Cr", "2a", 0.6258, 0, 0.3717], ["Cr", "4b", 0.3744, 0.2502, 0.3729], ["O", "2a", 0.3856, 0, 0.6098], ["O", "2a", 0.3884, 0, 0.1606], ["O", "2a", 0.8641, 0, 0.1363], ["O", "2a", 0.8636, 0, 0.5903], ["O", "4b", 0.1105, 0.2721, 0.6047], ["O", "4b", 0.137, 0.2692, 0.1375]], "relaxed_in": "r²SCAN+U (U = 2.5 eV on Fe and 1 eV on Cr)", "starting_structure": "a calculated one from the Materials Project"}, "values": {"magnetic_order": "antiferromagnetic", "kind_of_order_is_decided_in_this_method": true, "net_moment_μB_per_formula_unit": 0.0, "site_moments_μB": {"Fe1": [3.3, -3.3], "Fe2": [3.99, -3.99], "Cr2": [2.46, -2.46], "Cr1": [2.43, -2.43], "O2": [0.03, -0.03], "O6": [0.1, -0.1], "O3": [0.1, -0.1], "O5": [0.06, -0.06], "O1": [0.06, -0.06]}, "list_of_orders": [{"order": "the ground state's order (spins opposed in all of the Cr1–Fe2 pairs at 2.95 Å, none of the Cr2–Cr2 pairs at 2.96 Å, none of the Cr2–Fe2 pairs at 2.97 Å, none of the Cr1–Fe2 pairs at 2.97 Å, all of the Cr1–Cr2 pairs at 2.98 Å and all of the Cr2–Fe2 pairs at 3.00 Å)", "energy_meV_per_magnetic_atom": -42}, {"order": "spins opposed in all of the Cr1–Fe2 pairs at 2.95 Å, none of the Cr2–Cr2 pairs at 2.96 Å, all of the Cr2–Fe2 pairs at 2.97 Å, none of the Cr1–Fe2 pairs at 2.97 Å, none of the Cr1–Cr2 pairs at 2.98 Å and none of the Cr2–Fe2 pairs at 3.00 Å", "energy_meV_per_magnetic_atom": -42}, {"order": "spins opposed in all of the Cr1–Fe2 pairs at 2.95 Å, all of the Cr2–Cr2 pairs at 2.96 Å, half of the Cr2–Fe2 pairs at 2.97 Å, all of the Cr1–Fe2 pairs at 2.97 Å, half of the Cr1–Cr2 pairs at 2.98 Å and half of the Cr2–Fe2 pairs at 3.00 Å", "energy_meV_per_magnetic_atom": -42}, {"order": "Cr opposed to Fe (spins opposed in all of the Cr1–Fe2 pairs at 2.95 Å, none of the Cr2–Cr2 pairs at 2.96 Å, all of the Cr2–Fe2 pairs at 2.97 Å, all of the Cr1–Fe2 pairs at 2.97 Å, none of the Cr1–Cr2 pairs at 2.98 Å and all of the Cr2–Fe2 pairs at 3.00 Å)", "energy_meV_per_magnetic_atom": -39}, {"order": "parallel spins", "energy_meV_per_magnetic_atom": 0}]}, "ground_state": {"method": "r²SCAN+U", "program": "dft", "energy_above_hull_meV_per_atom": 11}, "notes_on_the_results": {"notes": ["By their coarse meshes of k-points, the list's energies can be several meV off.", "The crystal's structure is within 0.1 Å of space group R3m.", "The crystal's relaxation began in space group R3m with 14 atoms in the primitive cell, and didn't keep that symmetry.", "Spins are opposed in all of the Cr1–Fe2 pairs at 2.94 Å and in all of the Cr1–Cr2 pairs at 2.95 Å.", "This is the lowest state found from 37 collinear starts. The list's distances and energies, per Fe or Cr atom, are from rougher runs with fewer k-points, on the structure relaxed from parallel spins. With the two compared states relaxed and with the full k-points, this state lies 45 meV per Fe or Cr atom below parallel spins. The list leaves out further states, from −42 up.", "The electrons with a U may settle in several states, and this is the lowest that a search found in this cell. The orbitals with a U have less symmetry than the starting structure, and the atoms were free to follow. A run that starts from free atoms' orbitals, with high parallel spins, ends instead in a metal. That lies 47 meV per atom above the lowest state that a search of the orbitals finds, with both on a starting guess that a learned potential had relaxed and DFT hadn't."]}}